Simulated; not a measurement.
{"formula": "Ba5Sr3Ir2", "space_group": "Ibam", "property": "Mössbauer parameters", "of": {"nucleus": "193Ir"}, "method": {"name": "r²SCAN", "program": "our DFT code", "known_error": "In our tests its isomer shifts missed 7 measured ones by 0.12 mm/s on average, of a range of 2.5, but none was in an alloy."}, "notes": ["The parameters are for atoms at rest. They are calculated with harder PAW data than usual. Velocities are for the γ ray of 73 keV. The splitting has the sign of eQVzz, for the ground level's tabulated quadrupole moment Q of +751 mb (Stone, IAEA, INDC(NDS)-0833, 2021).", "The hyperfine field rests on the calculated magnetic order, leaves out its orbital and dipolar parts, which can be as large, and isn't given as a value. It has hardly been tested at this nucleus, and may be several times off.", "The isomer shift is against Ir metal, from the density at the nucleus by a straight line that is fitted to the measured shifts of 7 sites. So few sites make the known error itself unsure, and five of them are complex ions, which we calculated in salts of our own choice. We have compared this nucleus's splitting with measurement in only one oxide, where they agreed.", "Spin–orbit coupling is left out, which can move the gradients at and beside Ir. In our tests it moved some heavy elements' by next to nothing, and Bi's in Bi₂Se₃ by over half.", "In our repeats, our DFT code's and VASP's largest splittings of this nucleus differed by over a quarter in 8 of 34 crystals.", "The remaining notes are on the crystal's structure and ground state.", "r²SCAN can give a metal moments that are too large, or that the real one lacks, and can choose the wrong order."], "caution": "Some of these results are doubtful; see the notes after them.", "structure": {"cell": {"a": 12.459, "b": 17.823, "c": 8.956}, "sites": [["Ba", "4a", 0, 0, 0.25], ["Ba", "8g", 0, 0.2632, 0.25], ["Ba", "8j", 0.2318, 0.3781, 0], ["Sr", "4b", 0.5, 0, 0.25], ["Sr", "8j", 0.2331, 0.6208, 0], ["Ir", "8j", -0.0048, 0.6258, 0]], "relaxed_in": "r²SCAN", "starting_structure": "a calculated one from the Alexandria database"}, "values": {"sites": {"Ir": {"isomer_shift_mm_per_s": 2.93, "contact_hyperfine_field_T": null}}}, "ground_state": {"method": "r²SCAN", "program": "our DFT code", "energy_above_hull_meV_per_atom": 71, "magnetic_order": "ferromagnetic", "kind_of_order_is_decided_in_this_method": false}, "notes_on_the_results": {"notes": ["The run for the nuclei lost most of the crystal's weak moments, so its values aren't those of the magnetic state.", "At Ir the calculation gives a contact hyperfine field of zero.", "The remaining notes are on the crystal's structure and ground state.", "The magnetic order is undecided, since a rougher run with opposed spins, which are slight within the atomic spheres, ended near or below parallel spins and wasn't followed up.", "In its magnetic order, a distortion shifts atoms by up to 0.02 Å, which is averaged out in the structure that is given."]}, "run_times": {"this_property": ["Our DFT code, r²SCAN single point with electric field gradients, 2 runs (40 atoms, spin-polarised, 800 eV cutoff): 45 min (36 k-points) and 88 min (48 k-points) on 32 vCPUs (Intel Xeon).", "Our DFT code, r²SCAN single point, 2 runs (40 atoms, 48 k-points, spin-polarised): 24 to 31 min each on 16 vCPUs (Intel Xeon).", "Together these used 85 vCPU-hours."]}}